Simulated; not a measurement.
{"formula": "NbPd4In", "space_group": "C2/m", "property": "relaxed structure and formation energy", "method": {"name": "r²SCAN", "program": "dft", "known_error": "On alloys and other crystals with few anions or none in our tests, it missed measured formation enthalpies by 0.05 eV per atom and volumes by 1.5% on average. Its competing phases and elements may have used any of our builds. Put on one zero, their energies agreed within 0.13 meV per atom in nine of ten, but about one magnetic run in fifty ended in another state."}, "notes": ["A learned potential took the relaxation's first steps, and DFT finished it. No distortion of lower symmetry was looked for, except any that an order of spins or orbitals brings, so the crystal may be unstable against one.", "The hull is built from a list of measured and predicted phases of these elements, in the same method. Most of those were relaxed by a learned potential and then loosely by DFT, which in a few left the potential's cell as it was.", "In our tests the cohesive energies of 22 transition metals missed by 0.4 eV per atom on average, and a compound carries its elements' errors in proportion.", "The states at the Fermi level are averaged over about 0.1 eV.", "A label such as Pd1 counts that element's sites, in the structure's order.", "The formation energy is relative to bcc Nb, fcc Pd (ferromagnetic in r²SCAN, unlike the real metal; the moments lower that metal by about 10 meV per Pd atom) and tetragonal In.", "Our list of phases has no other structure of this formula, so none was compared."], "structure": {"cell": {"a": 9.405, "b": 2.947, "c": 7.589, "beta": 113.86}, "sites": [["Nb", "2a", 0, 0, 0], ["Pd", "4i", 0.3313, 0, 0.1627], ["Pd", "4i", 0.3383, 0, 0.6723], ["In", "2c", 0, 0, 0.5]], "relaxed_in": "r²SCAN", "before_relaxation": {"source": "a calculated one from the Alexandria database", "space_group": "C2/m", "cell": {"a": 9.485, "b": 2.977, "c": 7.661, "beta": 113.92}, "sites": [["Nb", "2a", 0, 0, 0], ["Pd", "4i", 0.3315, 0, 0.1625], ["Pd", "4i", 0.3384, 0, 0.6725], ["In", "2c", 0, 0, 0.5]]}}, "values": {"formation_energy_eV_per_atom": -0.44, "energy_above_hull_meV_per_atom": 61, "cohesive_energy_eV_per_atom": 4.65, "band_gap_eV": 0.0, "states_at_fermi_level_per_eV_per_atom": 0.49, "unenhanced_sommerfeld_coefficient_mJ_per_K2_per_mol_of_atoms": 1.16, "density_g_per_cm3": 10.94, "volume_Å3_per_atom": 16.03, "magnetic_order": "none", "dimensions_of_bonding": 3, "is_polar": false, "nearest_neighbours_Å": {"Pd–Pd": 2.75, "Nb–Pd": 2.76, "Pd–In": 2.79}, "neighbours": {"Nb": "10 Pd (4 at 2.76, 4 at 2.79 and 2 at 2.85 Å) and 2 Nb at 2.95 Å [cuboctahedron]", "Pd1": "7 Pd at 2.75 to 2.95 Å, 3 Nb (2 at 2.79 and 1 at 2.85 Å) and 2 In at 2.82 Å [cuboctahedron]", "Pd2": "2 Nb at 2.76 Å, 3 In (2 at 2.79 and 1 at 2.91 Å) and 7 Pd at 2.81 to 2.95 Å [cuboctahedron]", "In": "10 Pd (4 at 2.79, 4 at 2.82 and 2 at 2.91 Å) and 2 In at 2.95 Å [cuboctahedron]"}, "shortest_distances_of_other_pairs_Å": {"Nb–In": 3.79}, "lowest_mixture_of_other_formulas": [{"formula": "Pd2In", "space_group": "Pnma", "share_of_atoms": 0.5, "formation_energy_eV_per_atom": -0.566, "structure_is_from": "the Materials Project"}, {"formula": "NbPd2", "space_group": "Immm", "share_of_atoms": 0.5, "formation_energy_eV_per_atom": -0.436, "structure_is_from": "the Materials Project"}], "energy_above_that_mixture_meV_per_atom": 61}, "notes_on_the_results": {"notes": ["No lower state came from starting with parallel or opposed spins."]}, "run_times": {"relaxation_and_ground_state": ["The learned potential PET-MAD, first guess at the structure, which DFT may not use (6 atoms): 12 s on 4 vCPUs (Intel Xeon).", "r²SCAN single point, 8 runs (6 atoms): from 8 s (400 k-points, light settings) to 26 s (400 k-points, spin-polarised, light settings) on 4 vCPUs, summing to 2.1 min.", "r²SCAN single point, 4 runs (12 atoms, spin-polarised, light settings): from 9 s (192 k-points) to 12 s (200 k-points) on 16 vCPUs (AMD EPYC), summing to 42 s.", "r²SCAN relaxation, 2 runs (6 atoms): 10 s (400 k-points, 9 steps) and 10 s (432 k-points, 5 steps) on 16 vCPUs (AMD EPYC).", "r²SCAN single point with band energies (6 atoms, 525 k-points, bands at 571 k-points): 9 s on 16 vCPUs (AMD EPYC).", "Together these used 28 vCPU-minutes."]}}